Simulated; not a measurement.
{"formula": "Sm2MnTiO6", "space_group": "P2_1/c", "property": "dielectric response", "method": {"name": "r²SCAN+U (U = 1.7 eV on Mn and 1.4 eV on Ti) finite displacements for the vibrations and the Born charges, by forces and Berry phases, and HSE06 perturbation theory for the electronic permittivity, at 0 K, in its magnetic order and averaged over that order's domains", "program": "our DFT code", "known_error": "In our tests of this method on magnetic insulators in which HSE06 gave a value, most of them with a U, the electronic permittivity was typically 5% from the measured one (12 crystals, whose mean errors reached 10%), and the static one typically 7% (15, many measured at room temperature, whose mean errors reached 21%), but no tested crystal had 4f in the core."}, "notes": ["Perturbation theory here doesn't take r²SCAN with spin, so the electronic permittivity is HSE06's, on the same structure.", "The indices and the reflectance, at normal incidence, hold well below the gap and above the vibrations, and the polarisability is by Clausius and Mossotti's relation. A single permittivity is a mean over directions, and the single index and the reflectance follow from the mean electronic permittivity. The principal indices are listed lowest first, and the birefringence is their spread.", "Tensors have x along a and y in the plane of a and b, and a Born tensor is that of the atom at its site's listed position, with a row for each direction of the field. An element's sites are numbered in the structure's order.", "The listed frequencies are harmonic, at Γ and transverse, with each degenerate set given once. Stability away from Γ wasn't calculated.", "The remaining notes are on the crystal's structure and ground state.", "Sm is calculated as trivalent, with its 4f electrons held in the core, so their moment and levels are left out. Its PAW file is pslibrary's, regenerated with an added f projector that was set by agreement with VASP.", "Sm's empty 4f level may really lie below the conduction band, and narrow the gap.", "In our tests on oxides of divalent Mn or Ni, the gap in r²SCAN with a U was mostly too narrow, by up to 1.8 eV.", "r²SCAN+U can choose the wrong magnetic order, or give one to a crystal that really has none."], "values": {"static_permittivity": 27.1, "electronic_permittivity": 4.71, "ionic_permittivity": 22.4, "refractive_index": 2.17, "principal_refractive_indices": [2.138, 2.18, 2.19], "birefringence": 0.051, "reflectance_below_the_gap": 0.136, "electronic_polarisability_Å3_per_formula_unit": 16.1, "static_permittivity_tensor": [[28.4, 0, -0.5], [0, 26.0, 0], [-0.5, 0, 26.9]], "electronic_permittivity_tensor": [[4.74, 0, 0.05], [0, 4.79, 0], [0.05, 0, 4.59]], "born_charges_e": [{"site": "Sm", "mean": 3.99, "tensor": [[4.17, 0.27, 0.15], [0.15, 4.09, 0.06], [-0.07, 0.25, 3.69]]}, {"site": "Mn", "mean": 2.59, "tensor": [[2.51, 0.18, -0.21], [-0.1, 2.7, 0.08], [0.18, 0.11, 2.55]]}, {"site": "Ti", "mean": 5.53, "tensor": [[5.51, 0.16, -0.01], [0.32, 5.58, -0.21], [0.26, -0.03, 5.49]]}, {"site": "O1", "mean": -2.66, "tensor": [[-3.08, 0.52, -0.18], [0.48, -2.68, 0.08], [-0.27, 0.01, -2.21]]}, {"site": "O2", "mean": -2.69, "tensor": [[-2.49, -0.54, -0.31], [-0.56, -3.39, -0.47], [-0.29, -0.5, -2.19]]}, {"site": "O3", "mean": -2.7, "tensor": [[-2.61, 0.34, 0.45], [0.39, -2.17, 0.24], [0.41, 0.22, -3.31]]}], "infrared_active_frequencies_cm-1": [81, 96, 105, 153, 154, 156, 172, 176, 196, 205, 217, 222, 234, 268, 270, 297, 320, 328, 334, 349, 354, 363, 378, 393, 426, 456, 466, 493, 496, 501, 504, 528, 560], "permittivity_that_each_adds": [0.01, 0.06, 0.27, 3.05, 0.01, 0.82, 2.37, 0.0, 0.09, 2.32, 3.16, 1.55, 1.37, 0.05, 1.07, 0.0, 0.04, 0.15, 0.37, 1.66, 0.93, 0.24, 0.83, 0.85, 0.52, 0.01, 0.09, 0.04, 0.06, 0.21, 0.06, 0.14, 0.01], "other_optical_frequencies_cm-1": [108, 109, 127, 133, 141, 162, 227, 244, 284, 285, 308, 338, 397, 401, 421, 442, 448, 471, 476, 482, 534, 590, 665, 670], "highest_polar_longitudinal_frequency_cm-1": 681}, "structure": {"cell": {"a": 5.429, "b": 5.737, "c": 9.486, "beta": 124.56}, "sites": [["Sm", "4e", 0.2307, 0.0645, 0.7482], ["Mn", "2a", 0, 0, 0], ["Ti", "2d", 0.5, 0, 0.5], ["O", "4e", 0.1539, 0.1846, 0.447], ["O", "4e", 0.2577, 0.7108, 0.4389], ["O", "4e", 0.3722, 0.0416, 0.2617]], "relaxed_in": "r²SCAN+U (U = 1.7 eV on Mn and 1.4 eV on Ti)", "starting_structure": "a measured one from the Crystallography Open Database"}, "ground_state": {"method": "r²SCAN+U", "program": "our DFT code", "energy_above_hull_meV_per_atom": 0, "magnetic_order_without_4f_moments": "antiferromagnetic"}, "notes_on_the_results": {"notes": ["Of the 22.4 that the ions add to the mean permittivity, 3.16 comes from the vibration at 217 cm⁻¹ (kinetic energy 61% Mn and 36% O), 3.05 from that at 153 cm⁻¹ (52% O, 24% Mn and 15% Ti) and 2.37 from that at 172 cm⁻¹ (38% O, 32% Sm and 23% Mn). The lowest vibration that adds 0.1 or more is at 105 cm⁻¹ (81% Sm), and adds 0.27. The polar vibrations' mean frequency, weighted by what each adds and taken over inverse squares, is 209 cm⁻¹.", "The lowest optical vibration's kinetic energy is 78% Sm and 13% O, and the highest one's 100% O.", "The structure's symmetry forbids piezoelectricity.", "For comparison, the crystal was relaxed again and calculated wholly in PBEsol, with a U of 3.9 eV on Mn. Its volume there is 1.3% smaller. Its gap on the k-mesh is then 2.07 eV. That gives a mean electronic permittivity of 5.59 and a static one of 29.9, with the lowest vibration at 78 cm⁻¹. That relaxation, and any run in PBEsol with phonons or Berry phases, count in this record's times, but not in its values."]}, "run_times": {"this_property": ["Our DFT code, r²SCAN+U finite-difference Γ-point phonons with their ground state (40 atoms, 36 k-points, spin-polarised): 98 min on 16 vCPUs (AMD EPYC).", "Our DFT code, r²SCAN+U single point with Berry-phase polarisation, 61 runs (40 atoms, 72 k-points, spin-polarised): 41 s to 4.0 min each on 16 vCPUs, summing to 1.8 h.", "Our DFT code, HSE06 single point (40 atoms, 12 k-points, spin-polarised): 11 min on 16 vCPUs (AMD EPYC).", "Our DFT code, HSE06 DFPT permittivity and Born charges with their ground state (40 atoms, 12 k-points, spin-polarised): 34 min on 32 vCPUs (AMD EPYC).", "Our DFT code, PBEsol+U single point, 2 runs (40 atoms, spin-polarised): 23 s (24 k-points) and 82 s (84 k-points) on 16 vCPUs (AMD EPYC).", "Our DFT code, PBEsol+U relaxation (40 atoms, 24 k-points, spin-polarised, 6 steps): 2.6 min on 16 vCPUs (AMD EPYC).", "Our DFT code, PBEsol+U single point with band energies, 3 runs (40 atoms, 84 k-points, spin-polarised): from 2.7 min (bands at 43 k-points) to 3.6 min (bands at 80 k-points) on 16 vCPUs (AMD EPYC), summing to 9.7 min.", "Our DFT code, PBEsol+U DFPT Γ-point phonons, permittivity and Born charges with their ground state (40 atoms, 36 k-points, 144-point k-mesh for the field's response in a reduced basis, spin-polarised): 88 min on 32 vCPUs (AMD EPYC).", "Together these used 126 vCPU-hours."]}}